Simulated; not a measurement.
{"formula": "TiP", "space_group": "P6_3/mmc", "property": "relaxed structure and formation energy", "method": {"name": "r²SCAN", "program": "dft", "known_error": "On compounds other than oxides and halides in our tests, it missed measured formation enthalpies by 0.06 eV per atom and volumes by 1.6% on average. Its competing phases and elements may have used any of our builds. Put on one zero, their energies agreed within 0.13 meV per atom in nine of ten, but about one magnetic run in fifty ended in another state."}, "notes": ["A learned potential took the relaxation's first steps, and DFT finished it. No distortion of lower symmetry was looked for, except any that an order of spins or orbitals brings, so the crystal may be unstable against one.", "The hull is built from a list of measured and predicted phases of these elements, in the same method. Most of those were relaxed by a learned potential and then loosely by DFT, which in a few left the potential's cell as it was.", "In our tests the cohesive energies of 22 transition metals missed by 0.4 eV per atom on average, and a compound carries its elements' errors in proportion.", "The states at the Fermi level are averaged over about 0.1 eV.", "A label such as P1 counts that element's sites, in the structure's order.", "The formation energy is relative to ω-Ti (lower in r²SCAN than its usual form) and black P (measured enthalpies usually start from red P or else from white P, which lies higher)."], "caution": "Some of these results are doubtful; see the notes after them.", "structure": {"cell": {"a": 3.498, "c": 11.677}, "sites": [["Ti", "4f", "1/3", "2/3", 0.6165], ["P", "2a", 0, 0, 0], ["P", "2c", "1/3", "2/3", 0.25]], "relaxed_in": "r²SCAN", "before_relaxation": {"source": "a calculated one from the Materials Project", "space_group": "P6_3/mmc", "cell": {"a": 3.499, "c": 11.682}, "sites": [["Ti", "4f", "1/3", "2/3", 0.6165], ["P", "2a", 0, 0, 0], ["P", "2c", "1/3", "2/3", 0.25]]}}, "values": {"formation_energy_eV_per_atom": -1.314, "energy_above_hull_meV_per_atom": 0, "cohesive_energy_eV_per_atom": 5.35, "band_gap_eV": 0.0, "states_at_fermi_level_per_eV_per_atom": 0.39, "unenhanced_sommerfeld_coefficient_mJ_per_K2_per_mol_of_atoms": 0.92, "density_g_per_cm3": 4.23, "volume_Å3_per_atom": 15.47, "magnetic_order": "none", "dimensions_of_bonding": 3, "is_polar": false, "nearest_neighbours_Å": {"Ti–P": 2.44}, "neighbours": {"Ti": "6 P (3 at 2.44 and 3 at 2.55 Å) and 10 Ti (1 at 3.12, 3 at 3.39 and 6 at 3.50 Å) [TiP₆ octahedron]", "P1": "6 Ti at 2.44 Å", "P2": "6 Ti at 2.55 Å"}, "lowest_mixture_of_other_formulas": [{"formula": "Ti4P3", "space_group": "I-43d", "share_of_atoms": 0.7, "formation_energy_eV_per_atom": -1.246, "structure_is_from": "the Materials Project"}, {"formula": "TiP2", "space_group": "Pnma", "share_of_atoms": 0.3, "formation_energy_eV_per_atom": -0.884, "structure_is_from": "the Materials Project"}], "energy_above_that_mixture_meV_per_atom": -177}, "measured": ["Measured at an unlisted temperature: a = 3.513 Å and c = 11.750 Å (Wyckoff, Crystal Structures, volume 1, 1963; COD 9008969). The relaxed volume is 1.5% smaller. Only the cell is compared, since that entry's coordinates are uncertain.", "Measured: density 4.08 g/cm³ (hexagonal, 298 K).", "Measured: formation enthalpy -283 kJ/mol (hexagonal, 298 K).", "Measured: formation enthalpy -283 kJ/mol, or -1.47 eV/atom (hexagonal, 298 K)."], "notes_on_the_results": {"notes": ["Through its 6 P, Ti shares a face with 1 Ti, edges with 9 Ti, and corners with 9 Ti (Ti–P–Ti 133 to 180°).", "Learned potentials relaxed some other structures of this formula and put them higher, and DFT didn't calculate them, so one may still be lower. Of those with another symmetry than this one, the nearest is in space group Fm-3m, and is estimated to lie about 95 meV per atom higher.", "The relaxed crystal is itself among the listed phases, one from the Materials Project, and the Materials Project or the COD lists a sample in its space group.", "No lower state came from starting with parallel spins."]}, "run_times": {"relaxation_and_ground_state": ["r²SCAN single point, 5 runs (8 atoms): from 4 s (98 k-points, spin-polarised) to 11 s (300 k-points, spin-polarised, light settings) on 4 vCPUs, summing to 41 s.", "r²SCAN relaxation (8 atoms, 484 k-points, 5 steps): 13 s on 4 vCPUs (Intel Xeon 6975P-C).", "r²SCAN single point with band energies (8 atoms, 484 k-points, bands at 180 k-points): 15 s on 4 vCPUs (Intel Xeon 6975P-C).", "Together these used 4.6 vCPU-minutes."]}}